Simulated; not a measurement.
{"formula": "Rb3Co(CN)6", "space_group": "P2_1/c", "property": "Seebeck coefficient against doping and temperature", "of": {"carriers": "electrons"}, "method": {"name": "Boltzmann equation at a constant relaxation time, on HSE06's bands with spin–orbit coupling, as our own script fitted them to its levels and r²SCAN's", "program": "The DFT code and BoltzTraP2 26.3.1", "known_error": "In our only tests with gaps over 1 eV in r²SCAN, on three oxides and TiCoSb, whose gaps reach 2.2 eV, it fell short of all 14 measured coefficients, typically by a third. Our checks add no k-points between the lines that a note describes, so a value can occasionally be off by several times what they show, above all where many bands cross near an edge, as in a supercell."}, "notes": ["Each mass is that of one parabolic band with as many electrons and the same conductivity or Seebeck coefficient.", "The values without an axis are for grains of all orientations side by side. In so low a symmetry the axes are the conductivity's principal ones, which are found anew at each doping and temperature.", "While one sign of carrier conducts, the coefficient depends on how the relaxation time changes with energy, and not on its length. The second set of values has scattering in proportion to the density of states, which in doped crystals missed measurements by more, nearly always falling short, and sometimes had the wrong sign.", "Doping only moves the Fermi level in the static crystal's bands, which is crude at 10²¹ per cm³. Phonon drag and polarons are left out, and whether the crystal can be so doped or so heated isn't calculated.", "The remaining notes are on the crystal's structure and ground state.", "The gap in r²SCAN is typically 20 to 30% too narrow, by our tests.", "r²SCAN puts the magnetic metals Cr, Fe and Co too low in energy beside many of their compounds, so this crystal's energy above the hull may be too high."], "caution": "Some of these results are doubtful; see the notes after them.", "structure": {"cell": {"a": 7.242, "b": 10.615, "c": 8.688, "beta": 108.04}, "sites": [["Rb", "2a", 0, 0, 0], ["Rb", "4e", 0.4986, 0.2281, 0.1269], ["Co", "2c", 0, 0, 0.5], ["C", "4e", 0.1163, 0.6592, 0.0228], ["C", "4e", 0.1738, 0.0556, 0.3925], ["C", "4e", 0.181, 0.0463, 0.6983], ["N", "4e", 0.1952, 0.7439, 0.5406], ["N", "4e", 0.2811, 0.0895, 0.3254], ["N", "4e", 0.2936, 0.0731, 0.8219]], "relaxed_in": "r²SCAN", "starting_structure": "a calculated one from the Materials Cloud three-dimensional crystals database, as copied in the data set Massive Atomic Diversity"}, "values": {"net_doping_per_cm3": [1e+18, 1e+19, 1e+20, 1e+21], "seebeck_coefficient_microvolt_per_K": {"300 K": [-764, -565, -367, -166], "600 K": [-800, -602, -403, -201], "900 K": [-846, -647, -449, -252]}, "seebeck_coefficient_with_scattering_by_density_of_states_microvolt_per_K": {"300 K": [-745, -546, -348, -149], "600 K": [-857, -659, -462, -274], "900 K": [-1056, -858, -661, -475]}, "seebeck_coefficient_by_axis_microvolt_per_K": {"best conducting": {"300 K": [-757, -558, -360, -158], "600 K": [-800, -602, -403, -204], "900 K": [-862, -663, -465, -272]}, "second": {"300 K": [-778, -579, -381, -182], "600 K": [-805, -607, -408, -203], "900 K": [-839, -640, -442, -241]}, "third": {"300 K": [null, null, null, null], "600 K": [null, null, null, null], "900 K": [null, null, null, null]}}, "conductivity_over_relaxation_time_1e18_per_ohm_m_s": {"300 K": [0.0011, 0.011, 0.11, 0.92], "600 K": [0.00055, 0.0055, 0.054, 0.49], "900 K": [0.00039, 0.0039, 0.039, 0.36]}, "conductivity_over_relaxation_time_by_axis_1e18_per_ohm_m_s": {"best conducting": {"300 K": [0.0014, 0.014, 0.14, 1.2], "600 K": [0.0007, 0.007, 0.069, 0.63], "900 K": [0.00052, 0.0052, 0.052, 0.49]}, "second": {"300 K": [0.00098, 0.0097, 0.096, 0.85], "600 K": [0.00054, 0.0054, 0.053, 0.49], "900 K": [0.00039, 0.0039, 0.039, 0.36]}, "third": {"300 K": [null, null, null, null], "600 K": [null, null, null, null], "900 K": [null, null, null, null]}}, "fermi_level_above_the_conduction_band_bottom_eV": {"300 K": [-0.19, -0.13, -0.07, -0.01], "600 K": [-0.43, -0.31, -0.19, -0.06], "900 K": [-0.67, -0.49, -0.31, -0.12]}, "conductivity_mass_in_electron_masses": {"300 K": [26, 26, 26, 31], "600 K": [52, 52, 52, 58], "900 K": [72, 72, 72, 78]}, "seebeck_mass_in_electron_masses": {"300 K": [8.1, 8.1, 8.0, 7.1], "600 K": [5.4, 5.4, 5.3, 4.8], "900 K": [5.1, 5.1, 5.1, 5.0]}, "highest_power_factor_over_relaxation_time_1e10_W_per_m_K2_s": {"300 K": 2.6, "600 K": 2.0, "900 K": 2.3}, "doping_at_that_power_factor_per_cm3": {"300 K": 7e+20, "600 K": 1e+21, "900 K": 1e+21}, "seebeck_coefficient_at_that_power_factor_microvolt_per_K": {"300 K": -196, "600 K": -201, "900 K": -252}, "gap_of_these_bands_eV": 6.84}, "ground_state": {"method": "r²SCAN", "program": "dft", "energy_above_hull_meV_per_atom": 38, "magnetic_order": "none"}, "notes_on_the_results": {"notes": ["The electrons are so heavy that they may hop rather than move in bands, which the calculation assumes.", "The bands are r²SCAN's, corrected by a fit to HSE06's own levels at 25 k-points. Near the edges the fit misses a point that is left out of it by about 6 meV, on average.", "The bands have a gap of 6.84 eV.", "Within 0.3 eV of their bottom, the conduction bands have minima at the zone-boundary point k = (0.5, 0, −0.5) (one valley), at the zone-boundary point k = (0.5, 0.5, −0.5) (one valley, 0.01 eV higher), at the zone-boundary point k = (0.5, 0.5, 0) (one valley, 0.07 eV higher), at the zone-boundary point k = (0.5, 0, 0) (one valley, 0.07 eV higher) and further off at other points. Here k is in the reciprocal axes of the conventional cell. Valleys with a barrier of under 15 meV between them count as one. Where two bands cross, the interpolation can make the crossing look like a valley.", "The sums count the calculated bands' states within 1.2 eV of the band edges, with BoltzTraP2's limit on the Fermi function's argument (fd._FD_XMAX) set to 60. For the second set, our script finds the mean squared velocity at each energy in bins of 0.005 meV, on up to eight randomly shifted k-meshes.", "BoltzTraP2 interpolated the bands from 119 k-points that symmetry leaves distinct, and misses further points near the edges by about 1 meV. The crystal's lattice planes lie up to 10.6 Å apart, so each k-point near a band edge was put on a line of 12 across the zone, at right angles to those planes. As a check, the sums were repeated with lines of half as many, and with a Fourier series that is smoother from one line to the next, each time with other random shifts. That changes the given tables of Seebeck coefficients and conductivities by 3% or less, with a coefficient's size taken as at least 86 μV/K and at most 500. Any that it changes by over 5%, or doesn't give, is null, as is an axis's coefficient wherever its conductivity is. So is any mass or power factor that rests on one, or itself changes by over 10%, or whose best doping isn't settled.", "The highest power factor is sought among the dopings of 10¹⁷ to 10²¹ per cm³ that give the coefficient the carriers' own sign, and leave the Fermi level within 0.5 eV of the gap. At 600 and 900 K it is still rising at one of those limits."]}, "run_times": {"this_property": ["r²SCAN+SOC single point with band energies, 4 runs (32 atoms, 20 k-points): from 30 s (bands at 4 k-points) to 66 s (bands at 32 k-points) on 16 vCPUs (Intel Xeon), summing to 3.4 min.", "Gaussian-process model of a hybrid's correction to the bands, 3 runs: 1 to 2 s each on 4 vCPUs (AMD EPYC), summing to 5 s.", "HSE06+SOC single point with band energies, 3 runs (32 atoms, 6 k-points, light settings): from 95 s (bands at 3 k-points) to 2.3 min (bands at 9 k-points) on 32 vCPUs (Intel Xeon), summing to 5.9 min.", "r²SCAN+SOC single point with band energies, 2 runs (32 atoms, 20 k-points): 2.6 min (bands at 44 k-points) and 4.0 min (bands at 43 k-points) on 16 vCPUs (Intel Xeon).", "BoltzTraP2, band interpolation and Boltzmann transport, 3 runs (32 atoms, 29 bands): from 26 s to 28 s (both of those: 119 irreducible k-points) on 4 vCPUs (AMD EPYC), summing to 82 s.", "BoltzTraP2, band interpolation and search for valleys (32 atoms, 29 bands, 38 irreducible k-points): 2 s on 4 vCPUs (AMD EPYC).", "Together these used 5.9 vCPU-hours."]}}